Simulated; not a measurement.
{"material": "amorphous Sb₃₃As₁₉Te₄₈", "family": "selector and phase-change alloys", "design": {"base": "Te", "second": "Sb", "second_percent": 33, "third": "As", "third_percent": 19, "fourth": null, "fourth_percent": 0}, "nominal_atomic_percent": {"As": 19.0, "Sb": 33.0, "Te": 48.0}, "method": "One cell of this glass, which learned potentials quenched from the melt and DFT then relaxed. One cell's values scatter about the glass's. The melts were cooled under a load, which was chosen to bring six trial glasses near their measured densities. So fast a quench leaves more disorder than a real glass has, and the composition may really crystallise or unmix. VASP then calculated the cells in r²SCAN+rVV10 at one k-point, without spin. A cell counts as relaxed if no force is over 0.15 eV/Å. A learned potential proposes how the ions follow a strain or a field, and directions in which it slides are pinned. That can leave one cell's modulus a fifth too high. The moduli are Voigt's averages, an upper bound. Neighbours are counted within 0.4 Å of the sum of their covalent radii but not across four-membered rings, and their means are over the atoms. The mean bond length averages each kind of bond's median. The formation energy is from the elements' crystals and molecules, whose runs had their own cutoff and k-meshes, with no correction. The electrons' responses are plain r²SCAN's. The spectrum is of independent electrons on a finer mesh, with the empty bands raised by HSE06's shift. Tauc's line is fitted where α is 100,000 to 400,000 per cm. The index is at 1550 nm, from that spectrum alone. The index leaves out the defects' absorption, below the Tauc gap or under 0.25 eV in r²SCAN. A nearly gapless cell's index can be a fifth from the others'.", "check_against_measurements": {"summary": "Against measurements on chalcogenide films and glasses, this method's mean error, and its root-mean-square error in a change, were: density 3% low and 4% (32 cases, and 1 with no value); Young's modulus 14% low and 20% (32 cases); index 7% high and 11% (18 cases); dielectric constant κ 4% high and 24% (8 cases, and 2 with no value); Tauc gap 22% low and 29% (27 cases). Over amorphous materials of all sorts, they were 1% high and 2% for 50 bond lengths, and 1% high and 13% for 53 coordination numbers. Between like materials the Tauc gap did no better than predicting no change. There were too few cases to judge dielectric constant κ. No formation energy or thermal conductivity was compared.", "properties": {"density": {"bar": "met", "least_change_taken_as_resolved": "10%"}, "Young's modulus": {"bar": "missed, with an error in a change of 20%, against a bar of 13% and 44% for predicting no change", "least_change_taken_as_resolved": "22%"}, "refractive index": {"bar": "missed, with an error in a change of 11%, against a bar of 3.5% and 22% for predicting no change", "least_change_taken_as_resolved": "13%"}, "mean bond length": {"bar": "missed, with an error in a change of 2.7% among films, against a bar of 2% and 22% for predicting no change", "least_change_taken_as_resolved": "4%"}, "mean coordination number": {"bar": "missed, with an error in a change of 13% (15% among films), against a bar of 10% and 69% for predicting no change", "least_change_taken_as_resolved": "17%"}}, "failed": {"Tauc gap, between like materials": "an error in a change of 29%, against a bar of 9% and 24% for predicting no change"}}, "atoms_in_the_cell": {"As": 19, "Sb": 33, "Te": 48}, "density_g_per_cm3": 5.708, "youngs_modulus_gpa": 20.451, "mean_coordination": 2.56, "mean_bond_length_angstrom": 2.787, "formation_energy_ev_per_atom": 0.043, "bulk_modulus_gpa": 18.263, "shear_modulus_gpa": 7.786, "failures": [], "structure_from_the_learned_potential": {"cubic_cell_side_angstrom": 14.758, "positions_angstrom": {"As": [[9.296, 8.304, 3.839], [14.595, 6.602, 10.896], [12.079, 8.414, 8.28], [0.587, 13.534, 12.633], [4.341, 7.418, 12.194], [9.806, 2.82, 10.133], [5.804, 13.217, 5.247], [12.439, 11.955, 7.691], [8.405, 0.157, 12.762], [1.49, 3.744, 6.215], [10.814, 10.493, 8.883], [8.03, 1.528, 8.966], [13.784, 9.922, 7.163], [10.955, 7.825, 2.099], [4.973, 1.981, 13.91], [10.838, 9.541, 5.317], [6.626, 0.409, 3.946], [4.129, 7.729, 9.767], [0.489, 11.618, 1.829]], "Sb": [[2.465, 13.555, 14.551], [1.982, 1.879, 9.306], [13.759, 13.819, 2.404], [9.943, 1.989, 4.483], [4.984, 4.184, 7.679], [0.484, 10.826, 12.635], [5.728, 9.715, 12.344], [13.277, 7.507, 14.746], [10.566, 5.199, 2.129], [2.57, 7.732, 6.988], [6.607, 6.75, 9.182], [3.442, 2.733, 2.559], [13.229, 8.86, 10.657], [14.046, 3.236, 2.888], [10.741, 3.875, 7.89], [6.696, 7.198, 1.954], [14.052, 10.64, 4.038], [8.74, 0.069, 0.689], [6.103, 4.745, 0.523], [7.021, 11.087, 0.689], [13.954, 12.733, 9.818], [2.384, 11.886, 6.424], [13.03, 7.616, 3.958], [4.016, 0.033, 12.334], [4.013, 10.598, 2.508], [12.981, 13.756, 13.884], [7.157, 2.477, 12.435], [12.982, 4.56, 11.55], [6.157, 11.856, 8.951], [3.555, 3.796, 12.553], [10.937, 0.46, 10.78], [10.305, 5.751, 11.751], [6.786, 7.861, 6.428]], "Te": [[14.569, 1.88, 5.402], [7.639, 9.126, 10.327], [9.02, 10.503, 6.933], [12.143, 4.894, 4.564], [11.06, 8.409, 12.415], [6.013, 3.737, 3.201], [6.365, 5.804, 12.284], [6.469, 13.285, 12.212], [2.484, 4.45, 0.473], [3.652, 2.155, 6.158], [0.654, 1.038, 1.287], [2.228, 9.619, 4.585], [11.266, 11.303, 3.422], [9.83, 6.42, 9.07], [13.511, 10.679, 0.156], [11.699, 1.62, 2.305], [4.643, 6.311, 5.352], [4.93, 10.403, 6.872], [2.003, 13.844, 8.882], [1.932, 4.803, 3.85], [0.875, 7.224, 13.202], [5.478, 14.364, 7.656], [12.613, 4.692, 0.245], [7.665, 2.971, 6.807], [1.091, 9.959, 8.773], [14.554, 13.212, 5.186], [3.396, 13.59, 4.294], [2.709, 5.6, 9.138], [13.402, 4.248, 8.792], [9.012, 14.125, 4.043], [4.074, 7.959, 1.364], [9.493, 14.35, 7.87], [0.076, 6.643, 6.261], [1.287, 2.095, 12.08], [13.442, 0.72, 9.448], [2.921, 10.731, 14.056], [11.743, 12.2, 11.849], [0.362, 7.435, 2.146], [3.985, 11.359, 10.711], [6.701, 10.607, 3.492], [8.94, 6.196, 5.397], [8.008, 8.525, 14.603], [6.03, 14.292, 1.501], [4.752, 2.272, 9.968], [8.605, 3.573, 14.639], [11.591, 1.021, 6.678], [11.865, 1.534, 13.248], [9.579, 12.137, 0.281]]}}, "structure_relaxed_by_dft": {"cubic_cell_side_angstrom": 14.985, "positions_angstrom": {"As": [[9.505, 8.366, 3.983], [14.909, 6.828, 11.108], [12.277, 8.611, 8.453], [0.595, 13.787, 12.735], [4.247, 7.506, 12.195], [9.897, 2.87, 10.246], [5.889, 13.364, 5.264], [12.512, 12.115, 7.936], [8.53, 0.119, 13.036], [1.585, 3.804, 6.157], [10.895, 10.612, 9.101], [8.193, 1.512, 9.064], [13.871, 10.133, 7.252], [11.171, 8.014, 2.192], [5.068, 1.883, 14.068], [11.013, 9.656, 5.458], [6.682, 0.388, 4.024], [4.155, 7.831, 9.758], [0.349, 11.873, 1.866]], "Sb": [[2.503, 13.853, 14.638], [1.999, 1.751, 9.38], [13.863, 14.075, 2.54], [10.038, 2.072, 4.622], [5.03, 4.21, 7.851], [0.421, 11.062, 12.912], [5.663, 9.776, 12.515], [13.531, 7.624, 0.098], [10.789, 5.338, 2.086], [2.566, 7.924, 6.996], [6.696, 6.857, 9.332], [3.532, 2.663, 2.424], [13.479, 9.051, 10.813], [14.183, 3.198, 3.019], [10.895, 4.012, 8.062], [6.948, 7.404, 2.052], [14.267, 10.833, 4.088], [8.82, 0.143, 0.733], [6.183, 5.018, 0.5], [7.33, 11.238, 0.716], [14.042, 12.919, 10.051], [2.445, 12.144, 6.477], [13.349, 7.757, 4.091], [4.21, 14.925, 12.432], [4.21, 10.753, 2.561], [13.25, 14.081, 14.07], [7.255, 2.445, 12.608], [13.254, 4.797, 11.701], [6.268, 11.849, 8.973], [3.586, 3.677, 12.722], [11.06, 0.506, 10.971], [10.526, 5.911, 11.998], [6.89, 7.917, 6.556]], "Te": [[14.783, 1.942, 5.579], [7.726, 9.139, 10.673], [9.169, 10.577, 7.106], [12.225, 5.053, 4.576], [11.328, 8.545, 12.602], [6.065, 3.78, 3.049], [6.226, 5.768, 12.325], [6.643, 13.391, 12.502], [2.564, 4.475, 0.411], [3.673, 2.2, 6.336], [0.543, 1.061, 1.4], [2.295, 9.835, 4.541], [11.415, 11.498, 3.674], [9.947, 6.525, 9.32], [13.65, 10.862, 0.183], [11.743, 1.796, 2.349], [4.795, 6.338, 5.496], [4.929, 10.535, 6.878], [2.067, 13.925, 9.137], [2.004, 4.705, 3.698], [0.887, 7.412, 13.468], [5.72, 14.388, 7.733], [12.947, 4.779, 0.331], [7.72, 2.98, 6.961], [1.052, 10.104, 8.74], [14.769, 13.38, 5.27], [3.469, 13.8, 4.329], [2.716, 5.717, 9.127], [13.55, 4.419, 8.94], [9.112, 14.444, 4.184], [4.352, 8.162, 1.305], [9.674, 14.596, 7.953], [0.041, 6.783, 6.338], [1.307, 1.986, 12.166], [13.572, 0.674, 9.602], [2.876, 11.004, 14.361], [11.917, 12.489, 12.083], [0.43, 7.638, 2.216], [4.083, 11.451, 10.798], [6.941, 10.594, 3.507], [9.112, 6.277, 5.533], [8.46, 8.673, 0.004], [6.155, 14.428, 1.568], [4.742, 2.246, 10.092], [8.62, 3.696, 14.787], [11.73, 1.122, 6.793], [12.075, 1.61, 13.399], [9.815, 12.445, 0.394]]}}, "run_times": ["melt and quench on a learned NEP in LAMMPS, and an anneal on PET-MAD-S 1.6, 6 runs (100 atoms): 931 to 1,279 s each on 4 vCPUs (AMD EPYC).", "r²SCAN+rVV10 relaxation in VASP, 6 runs (100 atoms): 806 to 1,914 s each on 16 vCPUs (AMD EPYC, Intel Xeon).", "r²SCAN response to a field in VASP, with no result, 3 runs: 200 to 14,598 s each on 16 vCPUs (AMD EPYC, Intel Xeon).", "r²SCAN+rVV10 elastic constants in VASP, 6 runs (100 atoms): 1,150 to 2,365 s each on 16 vCPUs (AMD EPYC, Intel Xeon).", "HSE06 levels in VASP, 4 runs (100 atoms): 201 to 245 s each on 16 vCPUs (AMD EPYC).", "r²SCAN optical spectrum in VASP, 4 runs (100 atoms): 654 to 959 s each on 16 vCPUs (AMD EPYC).", "r²SCAN response to a field in VASP (100 atoms): 7,958 s on 16 vCPUs (AMD EPYC).", "r²SCAN+rVV10 force constants in VASP (100 atoms): 558 s on 16 vCPUs (Intel Xeon)."]}